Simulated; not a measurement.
{"formula": "DyCrO4", "space_group": "I4_122", "property": "effective masses", "method": {"name": "r²SCAN+U without spin–orbit coupling or phonons, as the bare bands' conductivity masses, averaged over each edge's carriers at 300 K", "program": "Our DFT code and BoltzTraP2 26.3.1"}, "notes": ["A carrier's mass is the harmonic mean over directions.", "The distance to the next band is the least at one k-point, among the states within 0.1 eV of the edge.", "A density-of-states mass is that of one band with both spins which would hold as many carriers.", "Real 4f levels, which are left out, can lie within the gap, and then take the place of a band edge.", "The moments are held in their order, which a real crystal may have lost at 300 K. Another order, even of nearly the same energy, can halve or double a heavy mass.", "These masses can depend strongly on the U, and with the same U two codes differed by a quarter in one of our tests. Real carriers in such a crystal may hop as small polarons, which are left out.", "Coordinates of k are in the reciprocal axes of the conventional cell.", "The remaining notes are on the crystal's structure and ground state.", "Dy is calculated as trivalent, with its 4f electrons held in the core, so their moment and levels are left out. Its PAW file is pslibrary's, regenerated with an added f projector that was set by agreement with VASP.", "r²SCAN+U can choose the wrong magnetic order, or give one to a crystal that really has none.", "With a U, an order of the d orbitals can distort a crystal far more than it really does."], "caution": "Some of these results are doubtful; see the notes after them.", "values": {"electron_mass_mₑ": 4.1, "electron_masses_by_direction_mₑ": {"in the ab plane": 7.0, "along c": 2.2}, "electron_density_of_states_mass_mₑ": 6.0, "effective_density_of_conduction_states_at_300_K_per_cm3": 3.7e+20, "conduction_bottom_at": "near k = (0.22, 0.22, 0)", "distance_to_the_next_conduction_band_of_its_spin_eV": 0.23, "distance_to_the_conduction_bottom_of_the_other_spin_eV": 0.65, "hole_mass_mₑ": 5.6, "hole_masses_by_direction_mₑ": {"in the ab plane": 9.8, "along c": 3.0}, "hole_density_of_states_mass_mₑ": 8.3, "effective_density_of_valence_states_at_300_K_per_cm3": 6e+20, "valence_top_at": "near k = (0.48, 0.48, 0.44)", "distance_to_the_next_valence_band_of_its_spin_eV": 0.0, "distance_to_the_valence_top_of_the_other_spin_eV": 2.1}, "structure": {"cell": {"a": 7.106, "c": 6.232}, "sites": [["Dy", "4a", 0, 0, 0], ["Cr", "4b", 0, 0, 0.5], ["O", "16g", 0.005, 0.6829, 0.9243]], "relaxed_in": "r²SCAN+U (U = 1 eV on Cr)", "starting_structure": "a measured one from the Crystallography Open Database"}, "ground_state": {"method": "r²SCAN+U", "program": "our DFT code", "energy_above_hull_meV_per_atom": 0, "magnetic_order_without_4f_moments": "ferromagnetic"}, "notes_on_the_results": {"notes": ["HSE06 puts the conduction bottom at Γ, so the electrons' masses may differ from these.", "The gap of these bands, 0.39 eV, is well under HSE06's, 1.99, but HSE06 can overstate the gaps of such compounds, so either may be the nearer.", "The real crystal may be a metal, without these band edges.", "The remaining notes are on the crystal's structure and ground state.", "The crystal's structure is within 0.1 Å of space group I4_1/amd.", "The crystal's relaxation began in space group I4_1/amd with 12 atoms in the primitive cell, and didn't keep that symmetry.", "In our tests on oxides of tetravalent or pentavalent Cr, so narrow a gap in r²SCAN with a U was typically a quarter of HSE06's. So it may be several times too narrow, though the only one that we could set against measurement was too wide."], "on_the_method": {"known_error": "We have no test on magnets or on bands as narrow as its electrons' and holes', whose masses depend strongly on the functional and the U, and whose real carriers often hop as small polarons."}}, "run_times": {"this_property": ["Our DFT code, r²SCAN+U single point with band energies, 5 runs (12 atoms, 256 k-points, spin-polarised): from 15 s (bands at 40 k-points) to 34 s (bands at 240 k-points) on 16 vCPUs (AMD EPYC), summing to 2.1 min.", "Our DFT code, r²SCAN+U single point with band energies (12 atoms, 256 k-points, bands at 2 k-points, spin-polarised): 24 s on 4 vCPUs (AMD EPYC).", "BoltzTraP2, band interpolation and Boltzmann transport (12 atoms, 4 bands, 331 irreducible k-points): 8 s on 4 vCPUs (AMD EPYC).", "Together these used 35 vCPU-minutes."]}}